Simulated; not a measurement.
{"formula": "SeO2", "space_group": "Cc", "property": "Raman spectrum", "method": {"name": "harmonic modes at Γ, from force constants by displacements in r²SCAN+rVV10, and Born charges and Raman tensors by perturbation theory in r²SCAN, with Placzek's formula for a powder's areas at 532 nm and 300 K, off resonance", "program": "The DFT code, with our own scripts for the modes, their symmetries and their areas", "known_error": "In our tests on 40 insulators, half of 110 measured Raman lines were met within 1.4%, and nine in ten within 7%; the line of largest area was the one that is measured strongest in 8 of 10 crystals (whose spectra we took from memory), and no efficiency was set against a measured one."}, "notes": ["Strongest means of largest area. Widths aren't calculated, and a narrow line may stand taller.", "Only a few kinds of bond are examined in naming a mode's motion, so it may also stretch others.", "Stability away from Γ wasn't calculated.", "The remaining notes are on the crystal's structure and ground state.", "The gap in r²SCAN+rVV10 is typically 20 to 30% too narrow, by our tests."], "caution": "Some of these results are doubtful; see the notes after them.", "values": {"lines_allowed_by_symmetry": 33, "strongest_line_cm-1": 124, "strongest_line_percent_of_area": 14, "strongest_line_efficiency_1e-9_per_cm_per_sr": 330, "total_efficiency_1e-9_per_cm_per_sr": 2400, "lines": [{"frequency_cm-1": 42, "symmetry": "A″", "area_percent_of_strongest": null, "kinetic_energy_and_motion": "Se 63%, O 37%"}, {"frequency_cm-1": 47, "symmetry": "A′", "area_percent_of_strongest": null, "kinetic_energy_and_motion": "Se 68%, O 32%"}, {"frequency_cm-1": 73, "symmetry": "A″", "area_percent_of_strongest": 12, "kinetic_energy_and_motion": "O 71%, Se 29%"}, {"frequency_cm-1": 92, "symmetry": "A″", "area_percent_of_strongest": 6, "kinetic_energy_and_motion": "O 55%, Se 45%"}, {"frequency_cm-1": 92, "symmetry": "A′", "area_percent_of_strongest": 39, "kinetic_energy_and_motion": "Se 60%, O 40%"}, {"frequency_cm-1": 105, "symmetry": "A′", "area_percent_of_strongest": 92, "kinetic_energy_and_motion": "O 57%, Se 43%"}, {"frequency_cm-1": 114, "symmetry": "A″", "area_percent_of_strongest": 8, "kinetic_energy_and_motion": "Se 70%, O 30%"}, {"frequency_cm-1": 124, "symmetry": "A′", "area_percent_of_strongest": 100, "kinetic_energy_and_motion": "O 65%, Se 35%"}, {"frequency_cm-1": 130, "symmetry": "A″", "area_percent_of_strongest": 2, "kinetic_energy_and_motion": "O 55%, Se 45%"}, {"frequency_cm-1": 158, "symmetry": "A″", "area_percent_of_strongest": 3, "kinetic_energy_and_motion": "Se 54%, O 46%"}, {"frequency_cm-1": 198, "symmetry": "A′", "area_percent_of_strongest": 22, "kinetic_energy_and_motion": "O 80%, Se 20%"}, {"frequency_cm-1": 237, "symmetry": "A′", "area_percent_of_strongest": 39, "kinetic_energy_and_motion": "O 72%, Se 28%"}, {"frequency_cm-1": 256, "symmetry": "A″", "area_percent_of_strongest": 2, "kinetic_energy_and_motion": "O 76%, Se 24%"}, {"frequency_cm-1": 282, "symmetry": "A″", "area_percent_of_strongest": 8, "kinetic_energy_and_motion": "O 94%"}, {"frequency_cm-1": 287, "symmetry": "A′", "area_percent_of_strongest": 21, "kinetic_energy_and_motion": "O 78%, Se 22%"}, {"frequency_cm-1": 301, "symmetry": "A′", "area_percent_of_strongest": 12, "kinetic_energy_and_motion": "O 90%"}, {"frequency_cm-1": 304, "symmetry": "A″", "area_percent_of_strongest": 7, "kinetic_energy_and_motion": "O 71%, Se 29%"}, {"frequency_cm-1": 315, "symmetry": "A″", "area_percent_of_strongest": 2, "kinetic_energy_and_motion": "Se 55%, O 45%"}, {"frequency_cm-1": 327, "symmetry": "A′", "area_percent_of_strongest": 60, "kinetic_energy_and_motion": "O 50%, Se 50%"}, {"frequency_cm-1": 357, "symmetry": "A′", "area_percent_of_strongest": 20, "kinetic_energy_and_motion": "O 60%, Se 40%"}, {"frequency_cm-1": 383, "symmetry": "A″", "area_percent_of_strongest": "<1", "kinetic_energy_and_motion": "O 73%, Se 27%"}, {"frequency_cm-1": 432, "symmetry": "A′", "area_percent_of_strongest": 20, "kinetic_energy_and_motion": "O 93%; stretches Se–O"}, {"frequency_cm-1": 462, "symmetry": "A″", "area_percent_of_strongest": 10, "kinetic_energy_and_motion": "O 85%; stretches Se–O"}, {"frequency_cm-1": 523, "symmetry": "A′", "area_percent_of_strongest": 18, "kinetic_energy_and_motion": "O 87%; stretches Se–O"}, {"frequency_cm-1": 527, "symmetry": "A″", "area_percent_of_strongest": 3, "kinetic_energy_and_motion": "O 84%, Se 16%; stretches Se–O"}, {"frequency_cm-1": 544, "symmetry": "A′", "area_percent_of_strongest": 17, "kinetic_energy_and_motion": "O 82%, Se 18%; stretches Se–O"}, {"frequency_cm-1": 593, "symmetry": "A″", "area_percent_of_strongest": 2, "kinetic_energy_and_motion": "O 91%; stretches Se–O"}, {"frequency_cm-1": 645, "symmetry": "A″", "area_percent_of_strongest": 3, "kinetic_energy_and_motion": "O 89%; stretches Se–O"}, {"frequency_cm-1": 672, "symmetry": "A′", "area_percent_of_strongest": 11, "kinetic_energy_and_motion": "O 88%; stretches Se–O"}, {"frequency_cm-1": 924, "symmetry": "A″", "area_percent_of_strongest": 20, "kinetic_energy_and_motion": "O 84%, Se 16%; stretches Se–O"}, {"frequency_cm-1": 925, "symmetry": "A′", "area_percent_of_strongest": 68, "kinetic_energy_and_motion": "O 84%, Se 16%; stretches Se–O"}, {"frequency_cm-1": 957, "symmetry": "A″", "area_percent_of_strongest": 33, "kinetic_energy_and_motion": "O 85%, Se 15%; stretches Se–O"}, {"frequency_cm-1": 958, "symmetry": "A′", "area_percent_of_strongest": 77, "kinetic_energy_and_motion": "O 84%, Se 16%; stretches Se–O"}], "optical_modes_by_where_symmetry_allows_them": {"Raman and infrared": "16A′ + 17A″"}, "mean_electronic_permittivity": 3.51}, "structure": {"cell": {"a": 7.86, "b": 13.473, "c": 4.002, "beta": 118.87}, "sites": [["Se", "4a", 0, 0.143, 0], ["Se", "4a", 0.0481, 0.3786, 0.2075], ["O", "4a", -0.0029, 0.255, 0.2801], ["O", "4a", 0.2513, 0.346, 0.1241], ["O", "4a", 0.3918, 0.0973, 0.2674], ["O", "4a", 0.4857, 0.4327, 0.7954]], "relaxed_in": "r²SCAN+rVV10", "starting_structure": "a calculated one from the Alexandria database"}, "ground_state": {"method": "r²SCAN+rVV10", "program": "dft", "energy_above_hull_meV_per_atom": 59, "magnetic_order": "none"}, "notes_on_the_results": {"notes": ["Its lines under 50 cm⁻¹ aren't counted among the strongest, in the shares or in the efficiencies. They lie close to the laser's own line, and their areas go nearly as the inverse square of an unsure frequency. As calculated, and in percent of the strongest line above 50 cm⁻¹, those areas are 51 at 42 and 143 at 47 cm⁻¹.", "The line at 105 cm⁻¹ is 92% as strong as the strongest, so a small error could make them change places.", "For the three strongest lines above 50 cm⁻¹, the sites with at least 15% of the kinetic energy are: O3 (36%) and Se1 (23%) in the A′ line at 124 cm⁻¹; O4 (29%), Se2 (27%), O2 (21%) and Se1 (16%) in the A′ line at 105 cm⁻¹; O4 (83%) and Se1 (16%) in the A′ line at 958 cm⁻¹. An element's sites are numbered in the structure's order.", "Polar modes are given at their transverse frequencies, with only the Raman area that is scattered within about 15 cm⁻¹ of those. Their longitudinal and oblique waves scatter at other frequencies, up to 974 cm⁻¹, and are left out of the lines, the total and the shares.", "The remaining notes are on the crystal's structure and ground state.", "In a separate calculation of its elastic constants at 0 K, a strain lowered the structure's energy, so it came out mechanically unstable. These values are for it undistorted.", "The crystal lies 59 meV per atom above another structure of this formula, a measured one (COD 9008418) in space group P4_2/mbc."]}, "run_times": {"this_property": ["r²SCAN+rVV10 finite-difference Γ-point phonons with their ground state (12 atoms, 54 k-points): 93 s on 16 vCPUs (Intel Xeon).", "r²SCAN DFPT permittivity and Born charges with their ground state (12 atoms, 54 k-points, further k-points of its own for the field's response): 12 s on 16 vCPUs (AMD EPYC).", "r²SCAN DFPT Raman tensors and χ⁽²⁾ with their ground state (12 atoms, 16 k-points, 112-point k-mesh for the density and further k-points of its own for the field's response): 78 s on 16 vCPUs (Intel Xeon).", "Together these used 49 vCPU-minutes."]}}